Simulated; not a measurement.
{"formula": "YTaSi", "space_group": "I4/mmm", "property": "orbital make-up of the electronic states", "method": {"name": "r²SCAN, with Löwdin's projections of the states", "program": "our DFT code", "known_error": "In our tests on 61 crystals, our DFT code and VASP agreed within 0.05 eV on a centre and 1 point on a share nine times in ten, but another choice of orbitals often changes a share by 10 to 60% of itself, and typically moves a centre by 0.1 eV, or by 0.3 for an early metal's d and 0.7 for a metal's p."}, "notes": ["Our DFT code projects the states on free atoms' orbitals, made orthogonal by Löwdin's method, and our own script averages over energy, so counts and shares are approximate.", "A shell's centre is the mean energy of the middle 80% of its filled states, over all its element's atoms, and its marks are the means around their 10% and 90% points. Its count includes its share of the bonds, so a formally empty shell has one too.", "Energies are from the Fermi level, and states are counted down to −17 eV. A shell may have gaps between its marks, so its centre is a mean and needn't be a level. Weight in a distant band can pull a mark far out, and the centre too.", "Densities of states are of both spins, and are converged to about 5%, except beside narrow peaks and in dips. Those at the Fermi level are averaged over about 0.1 eV, so beside a steep edge they take in its tail.", "The rest of the states lies in shells that aren't named, such as most elements' outer s, or in no orbital, as between the atoms. Most metals' empty p shells aren't projected on, so their neighbours' counts and shares take in part of that weight.", "The d shell of Y is wide enough to take in part of the neighbours' states, so its weight in the filled states and at the Fermi level can be too high.", "These states are calculated without spin–orbit coupling, which would split Ta 5d.", "The remaining notes are on the crystal's structure and ground state.", "r²SCAN can give a metal moments that are too large, or that the real one lacks, and can choose the wrong order."], "values": {"filled_shells": {"Y 4d": {"electrons_per_atom": 2.1, "centre_eV": -1.81, "lower_mark_eV": -5.9, "upper_mark_eV": -0.3}, "Ta 5d": {"electrons_per_atom": 4.0, "centre_eV": -2.0, "lower_mark_eV": -5.0, "upper_mark_eV": -0.4}, "Si 3p": {"electrons_per_atom": 3.1, "centre_eV": -2.61, "lower_mark_eV": -4.5, "upper_mark_eV": -1.0}}, "states_at_the_fermi_level_per_eV_per_atom": 0.57, "mean_states_per_eV_per_atom_in_ranges_from_the_fermi_level": {"−1.5 to 0 eV": 0.71, "−0.3 to 0 eV": 0.71, "0 to 0.3 eV": 0.48, "0 to 1.5 eV": 0.46}, "shares_at_the_fermi_level_percent": {"Ta 5d": 42, "Y 4d": 33, "Si 3p": 14, "the rest": 11}, "states_at_the_fermi_level_per_eV_per_atom_of_its_element": {"Y 4d": 0.56, "Ta 5d": 0.73, "Si 3p": 0.23}}, "structure": {"cell": {"a": 3.982, "c": 15.672}, "sites": [["Y", "4e", 0, 0, 0.1756], ["Ta", "4c", 0, 0.5, 0], ["Si", "4e", 0, 0, 0.38]], "relaxed_in": "r²SCAN", "starting_structure": "a calculated one from the Alexandria database"}, "ground_state": {"method": "r²SCAN", "program": "our DFT code", "energy_above_hull_meV_per_atom": 40, "magnetic_order": "antiferromagnetic"}, "notes_on_the_results": {"notes": ["Within 1.5 eV of the Fermi level the density of states, per eV and atom and averaged over about 0.1 eV, is highest (1.19) at −0.45 eV. It stays above half of that from −0.93 to −0.03 eV. Within 1.5 eV of the Fermi level it is lowest (0.29) at +1.05 eV.", "The remaining notes are on the crystal's structure and ground state.", "The crystal lies 40 meV per atom above another structure of this formula, one from OQMD in space group P4/nmm."]}, "run_times": {"this_property": ["Our DFT code, r²SCAN single point with density of states (12 atoms, 243 k-points, 1,445-point k-mesh for the density of states, spin-polarised): 15 s on 16 vCPUs (AMD EPYC)."]}}